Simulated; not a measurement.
{"film": "amorphous In–Ga oxide (In:Ga = 2:1)", "defect": "one added H", "series": "Added H atoms in amorphous In–Ga oxide (In:Ga = 2:1), from site to site", "method": "Plane-wave PAW DFT in our DFT code, at the one k-point (¼, ¼, ¼) and at the film's own fixed lattice. r²SCAN found the structures, with the middle of a smooth cutoff at 330 eV in the searches and then at 540 eV. HSE06, DD-PBE0 and HISS are single points at those structures, at 510 eV. DD-PBE0 has 1/ε∞ = 0.259 of exact exchange, by the film's calculated ε∞, and HISS is a double range-separated hybrid. An even number of electrons was relaxed without spin, and then tested for a lower magnetic state in r²SCAN, but in the hybrids only at saddles with a narrow gap. \"HSE06, relaxed\" is no single point, but has each structure converged again in HSE06. At each charge DFT relaxed starting structures about the site, and for a full shell that stayed there a learned potential proposed more. The lowest form at the site was taken, which needn't be the lowest in the cell. Where hops were searched, it then settled, step by step, into any lower minimum that it reaches with its electrons kept, either over less than 0.2 eV or, if that minimum is no hop away, by a way no higher than its lowest hop. Values are for the settled form unless they say otherwise. H was searched throughout one sphere, of radius 3.5 Å about an O, so its forms lie at different places. At +1 it's a hydroxyl. At −1 it was searched as H⁻ on metal, and separately as a hydroxyl beside two electrons that metals trap within 4.2 Å of the H, and a level takes the lower of those in each method unless it says otherwise. That second search mostly began by drawing two metals together as the O between them made way. It had no learned potential, hops or settling, so how fast its form arises is unknown, and charge 0 wasn't started from it. A formation energy has the Fermi level at the conduction edge, counts O from ½O₂ and H from ½H₂ at rest, and has Kumagai and Oba's correction for a charge's images. A level (q/q′) is the Fermi level at which those charges tie. Levels are counted from the same method's conduction edge in the perfect cell, with its atoms at rest, so a negative one is in the gap and a positive one in the band. That edge is at Γ, from a 2×2×2 mesh. Electrons that spread over more than a quarter of the atoms are the band's, and give no value. Atoms' shares and charges, lengths and harmonic wavenumbers are r²SCAN's. A free energy adds the ideal gas and three modes for each atom that comes or goes, and no other change in the film's vibrations or edges. To see whether the glass itself had relaxed, each full shell's form was undone, with any missing O put back in the best of up to 25 holes. A form one hop away wasn't, and may include such a gain. It's the end of one of the lowest few hops, and others may end lower. In, Ga and Zn count as bonded to O within 2.65, 2.35 and 2.5 Å, and to H within 2.45, 2.2 and 2.25. A bond to O is broken or made if it passes that by 0.15 Å on both sides. Coordinates are in Å from the O, the vacant site, the H or the middle of two H.", "film's_making": "The film is modelled by 8 cubic, periodic and stoichiometric cells of 180 atoms, with no surface and no hydrogen of their own. A learned potential cooled each from a melt, at 10 K/ps from 1,900 to 700 K, at no pressure. r²SCAN relaxed the cells to zero pressure, though a cube keeps a shear stress of about 1 GPa, and aged them: it put a vacancy (neutral, and +2) or a proton at each O, or a hydride beside each metal atom, relaxed, undid that and relaxed again, and kept any form that was over 0.04 eV lower with no O–O or metal–metal bond. A wider search can still find lower ones. A sputtered or ALD film isn't made so, and its structure may differ.", "known_errors": "At 34 sites r²SCAN's search was repeated with twice the effort and another seed. Of their 60 forms, 49 kept their energy within 0.05 eV. Seven came out lower, by up to 0.4 eV (about 30% of r²SCAN's gap), and four higher, by up to 0.75. Forms in five compositions were relaxed again in cells eight times as large, in r²SCAN at the lower cutoff and with no new search. Some bare vacancies then gave their electrons to the band, and fell by 0.4 to 1.5 eV (30% of r²SCAN's gap or more), so the small cell can hold forms that a film wouldn't. They were all three neutral ones whose filled level lay within 0.3 eV of the conduction edge, three of 13 from there to 0.7, and seven of nine at +1 within 0.6, but none of 13 deeper forms. With electrons kept at the defect, 39 levels moved by 0.05 eV (root mean square; 4% of that gap), and 81 formation energies by 0.06, but 20 others, in which more than five atoms move over 0.5 Å, by 0.18 (15%). At the same structures, 16 r²SCAN levels differed in VASP by 0.04 eV, and 40 formation energies by 0.07 (root mean squares; 3 and 5% of the gap). From each method's conduction edge, 29 levels lay on average 0.57 eV higher in r²SCAN than in the RPA with G₀W₀'s edge, and 0.40 higher in HSE06 (19 and 14% of G₀W₀'s gap). DD-PBE0's and HISS's differed from the RPA's by 2 and 5% of it (root mean squares), though their gaps are 17% wider. Those tests were made before the hydroxyl was searched at −1. With about twice the starts its energy stayed within 0.05 eV at 17 of 24 sites, fell at six, by up to 0.3 eV (about 25% of r²SCAN's gap), and rose at one, by 0.4. A site then also starts from the whole cell's other minima, which lowered about one in eight, by a median of 0.3 eV and up to 1.2. Others may be missed by as much. In cells eight times as large, 20 forms with two electrons trapped beside one H were relaxed again too. Five of the nine whose filled level lay over r²SCAN's conduction edge or within 0.3 eV of it gave them to the band, but none of 11 deeper ones. With their electrons kept, their levels moved by 0.05 eV (root mean square; 3% of r²SCAN's gap). With the hydroxyl, 13 r²SCAN levels differed in VASP by 0.02 eV (2% of the gap), and 11 lay on average 0.57 eV over the RPA's, HSE06's 0.36 over, DD-PBE0's 0.04 under and HISS's 0.06 over (19, 12, 1 and 2% of G₀W₀'s gap). The correction for images puts its whole charge at the H, which by a model of two point charges lowers its level by about 0.02 eV.", "lab_check": "We found no measured thermodynamic level or formation energy of this defect in an amorphous film, so those and their trends with composition are unchecked. r²SCAN and HSE06 make H a shallow donor in crystalline ZnO, In₂O₃ and β-Ga₂O₃, as H or muonium is observed to be, while DD-PBE0 and HISS put its (+1/−1) level 0.3 eV under β-Ga₂O₃'s conduction edge. In dense amorphous InGaZnO₄ each method makes the lowest H⁺ stabler than the lowest H⁻ up to the conduction edge, in all eight cells, and in HSE06 no neutral atom was stable at any of 58 sites, as measured carriers and muons imply. A hydroxyl beside two trapped electrons, which was searched after that check, is stabler than the cell's lowest H⁺ at the edge in one of them in DD-PBE0 and HISS, and in none in r²SCAN or HSE06. With no bar set, H⁻'s filled level there (at the 50 or so sites where it stood out from the valence band) was on average 27% shallower in HSE06 than a measured state that grows with H but may be OH's, and 3 to 6% deeper in HISS and DD-PBE0. Five of hydrogen's harmonic wavenumbers in crystalline ZnO and In₂O₃ were 5.3% from measured ones in r²SCAN (root mean square, with the stretches' anharmonicity taken out), which just misses our bar of 5%. HSE06's gap of amorphous InGaZnO₄ is 21% under measured ones, and DD-PBE0's and HISS's are 8 to 9% over.", "cell": {"atoms": "In48 Ga24 O108", "side_Å": 13.21, "film's_density_g/cm³": 6.44}, "site": "cell 7, site 147, an O that was chosen at random, apart from its cell's others", "cell's_gap_eV": {"r²SCAN": 1.38, "HSE06": 2.38, "DD-PBE0": 3.15, "HISS": 3.3, "HSE06, relaxed": 2.45}, "calculated_static_permittivity_in_the_correction": 14.8, "charges": [{"charge": "+1", "starting_structures": "59, of which 14 went to another place or bonding", "hydrogen_is": "a hydroxyl", "hydrogen": [{"nearest_O_Å": 0.971, "next_O_Å": 2.48, "between_those_O_Å": 2.89, "nearest_O's_metals": "Ga at 2.04 Å (6 O), In at 2.32 Å (5 O), In at 2.39 Å (6 O)", "Bader_charge_e": 0.58}], "from_the_chosen_site_Å": 3.1, "film's_change": {"furthest_move": "O by 0.23 Å"}, "atoms_within_3.5_Å_xyz": "H 0.00 0.00 0.00; O -0.07 -0.34 0.91; Ga 1.83 -1.05 1.17; O -2.34 0.37 -0.74; O 1.70 0.85 -1.64; O 1.61 -1.93 -0.55; In -2.26 -1.07 0.79; Ga 2.04 1.99 -0.23; In -1.67 2.35 -0.39; O 2.81 0.70 0.83; O 0.56 3.00 0.23; O -1.68 1.99 1.67; In -0.44 0.81 2.97; O -1.81 -2.75 -0.33; O 1.60 -0.16 3.00; In 0.20 -3.45 -0.21", "H's_wavenumbers_cm⁻¹": [3664, 891, 681], "formation_energy_eV": {"r²SCAN": -1.0, "HSE06": -0.84, "DD-PBE0": -0.5, "HISS": -0.46, "HSE06, relaxed": -0.79}, "of_which_the_images'_correction_in_r²SCAN_eV": 0.11, "a_lower_form_one_hop_away": {"hop": "the proton moves to another O", "barrier_in_r²SCAN_eV": 0.83, "formation_energy_eV": {"r²SCAN": -1.21, "HSE06": -1.06, "DD-PBE0": -0.73, "HISS": -0.71, "HSE06, relaxed": -1.01}}, "to_add_for_a_free_energy_eV": {"for its H, against 0.05 bar of H₂": {"100 °C": 0.44, "250 °C": 0.56}}}, {"charge": "0", "searched_without": "any start from the hydroxyl beside trapped electrons, which with one electron may be a form too, and the lowest", "starting_structures": "2, of which 2 gave electrons to the conduction band", "no_form": "r²SCAN found none here, and the hybrids weren't tried."}, {"charge": "−1", "searched_as": "H⁻ on metal", "starting_structures": "45, of which 6 went to another place or bonding and 12 gave electrons to the conduction band", "hydrogen_is": "H on metal", "hydrogen": [{"nearest_O_Å": 2.522, "its_metals": "Ga at 1.57 Å (3 O)", "Bader_charge_e": -0.44}], "from_the_chosen_site_Å": 3.11, "film's_change": {"furthest_move": "O by 0.63 Å", "move_over_0.5_Å": "1 O"}, "atoms_within_3.5_Å_xyz": "H 0.00 0.00 0.00; Ga -0.88 -1.25 0.39; In -0.92 0.76 -2.22; O -2.05 1.34 -0.60; O -0.94 -0.62 2.27; O -0.76 -1.48 -1.97; O 1.09 1.29 -2.06; O 2.09 -1.25 -1.08; In 2.69 0.70 -0.60; O 0.08 -2.78 0.79; In -1.70 1.37 2.05; O 2.61 0.32 1.45; O -2.69 -1.52 -0.12; Ga 0.99 -1.67 -2.51; O 0.12 2.49 2.20; Ga 1.77 1.69 2.32; In 2.27 -2.49 0.60; O 2.14 2.72 -0.09; Ga 0.51 -1.21 3.22", "H's_wavenumbers_cm⁻¹": [1816, 855, 732], "highest_filled_Kohn–Sham_level_with_over_8%_on_H,_where_near_or_over_the_valence_edge_eV": {"r²SCAN": -1.23, "HSE06": -2.09, "DD-PBE0": -2.86, "HISS": -2.98, "HSE06, relaxed": -2.16}, "formation_energy_eV": {"r²SCAN": 1.34, "HSE06": 1.22, "DD-PBE0": 0.87, "HISS": 0.78, "HSE06, relaxed": 1.18}, "of_which_the_images'_correction_in_r²SCAN_eV": 0.1, "to_add_for_a_free_energy_eV": {"for its H, against 0.05 bar of H₂": {"100 °C": 0.33, "250 °C": 0.45}}}, {"charge": "−1", "searched_as": "a hydroxyl beside two trapped electrons", "starting_structures": "98, of which 49 gave electrons to the conduction band, 16 went to another place or bonding and 5 trapped their charge elsewhere in the film", "hydrogen_is": "a hydroxyl", "hydrogen": [{"nearest_O_Å": 0.97, "next_O_Å": 2.38, "between_those_O_Å": 3.32, "nearest_O's_metals": "Ga at 2.00 Å (5 O), In at 2.30 Å (6 O), In at 2.50 Å (5 O)", "Bader_charge_e": 0.56}], "trapped_electrons": {"of_the_highest_filled_level": "In with 4 O has 20% (and gains 0.60 e), In with 5 O has 18% (and gains 0.45 e)", "closest_of_those_metals": "In–In at 2.77 Å, against 3.47 in the perfect film"}, "from_the_chosen_site_Å": 2.54, "film's_change": {"furthest_move": "O by 1.82 Å", "move_over_0.5_Å": "2 O and 1 Ga", "bonds_broken": "2 In–O and 1 Ga–O", "bonds_made": "2 Ga–O"}, "atoms_within_3.5_Å_xyz": "H 0.00 0.00 0.00; O -0.95 0.10 -0.15; O 2.18 0.16 0.94; Ga -1.72 -1.63 0.50; O 1.58 -1.33 -1.47; In 2.40 0.56 -1.10; O -1.45 -0.87 2.22; In -1.96 1.19 1.61; O 0.63 1.12 -2.50; Ga 1.45 1.58 1.85; O -0.38 -2.90 0.43; In -1.44 0.59 -2.55; O -0.19 2.40 1.80; O 1.77 2.55 -0.56; Ga 0.18 -1.39 2.86; In 1.81 -2.65 0.15; O -1.15 -1.63 -2.61; O 0.92 0.32 3.24", "H's_wavenumbers_cm⁻¹": [3663, 838, 612], "trapped_electrons'_Kohn–Sham_level_eV": {"r²SCAN": -0.19, "HSE06": -0.7, "DD-PBE0": -1.42, "HISS": -1.21, "HSE06, relaxed": -0.84}, "formation_energy_eV": {"r²SCAN": 0.96, "HSE06": 0.73, "DD-PBE0": 0.39, "HISS": 0.43, "HSE06, relaxed": 0.69}, "of_which_the_images'_correction_in_r²SCAN_eV": 0.09, "to_add_for_a_free_energy_eV": {"for its H, against 0.05 bar of H₂": {"100 °C": 0.43}}, "relaxed_at_+1,_in_r²SCAN_at_the_lower_cutoff": {"over_the_form_given_at_+1_eV": 0.89, "film's_furthest_atom_from_its_first_place_Å": 1.01}}], "level_(+1/−1)_from_the_conduction_edge_eV": {"r²SCAN": 0.98, "HSE06": 0.78, "DD-PBE0": 0.45, "HISS": 0.45, "HSE06, relaxed": 0.74}, "that_level_with_each_form_at_−1_eV": {"searched as H⁻ on metal": {"r²SCAN": 1.17, "HSE06": 1.03, "DD-PBE0": 0.69, "HISS": 0.62, "HSE06, relaxed": 0.98}, "searched as a hydroxyl beside two trapped electrons": {"r²SCAN": 0.98, "HSE06": 0.78, "DD-PBE0": 0.45, "HISS": 0.45, "HSE06, relaxed": 0.74}}, "that_level_with_the_lower_forms_one_hop_away_eV": {"r²SCAN": 1.09, "HSE06": 0.89, "DD-PBE0": 0.56, "HISS": 0.57, "HSE06, relaxed": 0.85}, "stable_charge_at_the_conduction_edge,_before_any_hop": {"r²SCAN": "+1", "HSE06": "+1", "DD-PBE0": "+1", "HISS": "+1", "HSE06, relaxed": "+1"}, "those_methods_agree_on_it": true, "notes": ["In the second form at −1, in r²SCAN, the highest filled level lies over the conduction edge or within 0.3 eV of it, so in a larger cell the band may take its electrons."], "note_on_the_runs": "A run of rough relaxations has up to four, with the time of all and the steps of the longest.", "run_times": ["rough r²SCAN relaxations of a search, in our DFT code, 31 runs (180 to 181 atoms): 80 to 810 s each on 8 vCPUs (AMD EPYC).", "relaxations with a learned potential, and not DFT, 2 runs (181 atoms): 5 to 10 s each on one shared H100.", "r²SCAN relaxation and single point, in our DFT code, 4 runs (180 to 181 atoms): 190 to 586 s each on 8 vCPUs (AMD EPYC, Intel Xeon).", "single points in HSE06, DD-PBE0, HISS, with the search for lower states, in our DFT code, 3 runs (180 to 181 atoms): 39 to 40 s each on one H200.", "HSE06 relaxation and single point, in our DFT code, 3 runs (180 to 181 atoms): 21 to 25 s each on one H200.", "r²SCAN force constants by finite differences, in our DFT code, 3 runs (181 atoms): 179 to 882 s each on 8 vCPUs (AMD EPYC, Intel Xeon).", "the molecule H₂ in each method, in our DFT code (2 atoms): 61 s on one H200.", "rough r²SCAN relaxations of a search, in our DFT code, 27 runs (180 to 181 atoms): 181 to 4,111 s each on 4 vCPUs (AMD EPYC, Intel Xeon).", "single points in HSE06, DD-PBE0, HISS, with the search for lower states, in our DFT code (181 atoms): 47 s on one H100.", "HSE06 relaxation and single point, in our DFT code (181 atoms): 24 s on one H100.", "rough r²SCAN relaxations of a search, in our DFT code (180 atoms): 7 s on one H200.", "r²SCAN relaxation and single point, in our DFT code (180 atoms): 15 s on one H200.", "single points in r²SCAN, HSE06, DD-PBE0, HISS, with the search for lower states, in our DFT code (180 atoms): 129 s on one H200.", "single points in HSE06, with the search for lower states, in our DFT code (180 atoms): 40 s on one H200."]}